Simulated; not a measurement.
{"material": "amorphous Ga₀.₇Si₀.₃O₁.₆₅ on GaN", "family": "amorphous insulators on GaN and silicon carbide", "design": {"channel": "GaN", "host": "Ga", "guest": "Si", "share": 0.3, "nitrogen": 0}, "what": "one periodic stack of amorphous Ga₀.₇Si₀.₃O₁.₆₅ and GaN(0001), with two interfaces", "formula": "Ga154H18N120O88Si14", "method": "Quenched from the melt with the learned potential PET-MAD, and partly relaxed in r²SCAN with the channel's inner planes held. The barriers use this stack's line-up, HSE06 edges for the channel, and dielectric-dependent PBE0 edges for the vibrating glass. The channel is two mirrored halves, whose backs are capped with hydrogen and face each other across a gap.", "check_against_measurements": {"summary": "Barriers for holes were compared with 18 photoemission values from three groups, mostly of simple oxides on GaN. A change of insulator within one group's values was 0.63 eV off, against 1.03 eV for predicting no change, but among the metal oxides alone it was hardly better than predicting no change. Barriers for electrons failed the same check (1.6 eV off, no better than no change), and oxynitrides, the interface's own dipole and the other properties are unchecked.", "properties": {"barrier for holes": {"bar": "missed, with an error in a change of 0.63 eV, where 0.5 was allowed and predicting no change gives 1.03", "least_change_taken_as_resolved": "0.65 eV"}}, "failed": {"barrier for electrons": "an error in a change of 1.63 eV, against a bar of 0.50 and 1.60 for predicting no change"}}, "known_limit": "Against 12 measured cases on GaN and SiC, ten of this method's conduction edges were within about 0.8 eV, as often high as low. MgO's was about 3 eV too low, and that of an oxide of Al and Ti 1.5 eV too high. So a change in the barrier for electrons between insulators was no better than predicting none.", "caveats": ["By our own rule, a cell is partly crystallised if its cations' strongest Bragg peak is over half a perfect crystal's. Glassy ones have 0.15 to 0.4 of it, and some lie between.", "The hybrid's gaps of these glasses can miss those of real films by about 2 eV either way. Silica's is 9.9 eV against a measured 8.9 (Afanas'ev and Stesmans, 2000), and MgO's barriers on GaN are 2.3 eV for holes and 0.1 for electrons, against a measured 1.2 and 2.8 (Supardan and colleagues, 2019)."], "against_photoemission": "This very pair wasn't compared. In the check's Ga₂O₃ on GaN, the insulator's conduction edge over the channel's valence edge is 0.38 eV below one group's measured value, and the barrier for holes is within 0.1 eV of one group's measured value. This design may miss by another amount.", "quench_ps": 13.8, "partly_crystallised": false, "strongest_bragg_peak_of_the_cations": 0.18, "barriers_ev": {"electrons": 1.095, "holes": 1.782}, "r2scan_gap_at_one_k_point_ev": 2.193, "largest_force_left_ev_angstrom": 0.102, "structure_from_learned_potential": {"lattice_angstrom": [[9.567, 5.524, 0.0], [-9.567, 5.524, 0.0], [0.0, 0.0, 49.646]], "sites_fractional": [["Ga", 0.0062, 0.5001, 0.5656], ["Ga", 0.168, 0.8354, 0.5653], ["Ga", 0.9984, 0.9971, 0.5645], ["Ga", 0.1636, 0.326, 0.5635], ["Ga", 0.337, 0.6657, 0.5637], ["Ga", 0.3274, 0.1624, 0.5681], ["Ga", 0.5014, 0.496, 0.565], ["Ga", 0.6655, 0.8304, 0.5616], ["Ga", 0.4943, 0.9972, 0.5646], ["Ga", 0.666, 0.3331, 0.5655], ["Ga", 0.8361, 0.6606, 0.5664], ["Ga", 0.829, 0.1648, 0.5648], ["N", 0.1709, 0.667, 0.552], ["N", 0.3308, 0.0016, 0.5519], ["N", 0.1635, 0.1614, 0.5514], ["N", 0.3338, 0.4957, 0.5521], ["N", 0.4995, 0.832, 0.5512], ["N", 0.4976, 0.3296, 0.5531], ["N", 0.6696, 0.6632, 0.5521], ["N", 0.8312, 0.999, 0.5519], ["N", 0.6644, 0.1666, 0.5521], ["N", 0.8364, 0.4953, 0.5523], ["N", 0.9954, 0.8296, 0.5522], ["N", 0.9969, 0.3303, 0.5523], ["Ga", 0.1671, 0.667, 0.5129], ["Ga", 0.3326, 0.0008, 0.5132], ["Ga", 0.167, 0.1657, 0.5128], ["Ga", 0.3337, 0.4994, 0.5127], ["Ga", 0.4994, 0.8336, 0.5122], ["Ga", 0.499, 0.3319, 0.5135], ["Ga", 0.6677, 0.6655, 0.5128], ["Ga", 0.834, 0.0007, 0.5125], ["Ga", 0.6664, 0.167, 0.513], ["Ga", 0.8338, 0.4992, 0.5132], ["Ga", 0.9991, 0.8325, 0.5132], ["Ga", 0.9993, 0.3333, 0.5129], ["N", 0.0, 0.5, 0.5], ["N", 0.1667, 0.8333, 0.5], ["N", 0.0, 0.0, 0.5], ["N", 0.1667, 0.3333, 0.5], ["N", 0.3333, 0.6667, 0.5], ["N", 0.3333, 0.1667, 0.5], ["N", 0.5, 0.5, 0.5], ["N", 0.6667, 0.8333, 0.5], ["N", 0.5, 0.0, 0.5], ["N", 0.6667, 0.3333, 0.5], ["N", 0.8333, 0.6667, 0.5], ["N", 0.8333, 0.1667, 0.5], ["Ga", 0.0, 0.5, 0.4605], ["Ga", 0.1667, 0.8333, 0.4605], ["Ga", 0.0, 0.0, 0.4605], ["Ga", 0.1667, 0.3333, 0.4605], ["Ga", 0.3333, 0.6667, 0.4605], ["Ga", 0.3333, 0.1667, 0.4605], ["Ga", 0.5, 0.5, 0.4605], ["Ga", 0.6667, 0.8333, 0.4605], ["Ga", 0.5, 0.0, 0.4605], ["Ga", 0.6667, 0.3333, 0.4605], ["Ga", 0.8333, 0.6667, 0.4605], ["Ga", 0.8333, 0.1667, 0.4605], ["N", 0.1667, 0.6667, 0.4476], ["N", 0.3333, 1.0, 0.4476], ["N", 0.1667, 0.1667, 0.4476], ["N", 0.3333, 0.5, 0.4476], ["N", 0.5, 0.8333, 0.4476], ["N", 0.5, 0.3333, 0.4476], ["N", 0.6667, 0.6667, 0.4476], ["N", 0.8333, 1.0, 0.4476], ["N", 0.6667, 0.1667, 0.4476], ["N", 0.8333, 0.5, 0.4476], ["N", 0.0, 0.8333, 0.4476], ["N", 1.0, 0.3333, 0.4476], ["Ga", 0.1667, 0.6667, 0.4082], ["Ga", 0.3333, 1.0, 0.4082], ["Ga", 0.1667, 0.1667, 0.4082], ["Ga", 0.3333, 0.5, 0.4082], ["Ga", 0.5, 0.8333, 0.4082], ["Ga", 0.5, 0.3333, 0.4082], ["Ga", 0.6667, 0.6667, 0.4082], ["Ga", 0.8333, 1.0, 0.4082], ["Ga", 0.6667, 0.1667, 0.4082], ["Ga", 0.8333, 0.5, 0.4082], ["Ga", 0.0, 0.8333, 0.4082], ["Ga", 1.0, 0.3333, 0.4082], ["N", 0.0, 0.5, 0.3953], ["N", 0.1667, 0.8333, 0.3953], ["N", 0.0, 0.0, 0.3953], ["N", 0.1667, 0.3333, 0.3953], ["N", 0.3333, 0.6667, 0.3953], ["N", 0.3333, 0.1667, 0.3953], ["N", 0.5, 0.5, 0.3953], ["N", 0.6667, 0.8333, 0.3953], ["N", 0.5, 0.0, 0.3953], ["N", 0.6667, 0.3333, 0.3953], ["N", 0.8333, 0.6667, 0.3953], ["N", 0.8333, 0.1667, 0.3953], ["Ga", 0.0, 0.5, 0.3559], ["Ga", 0.1667, 0.8333, 0.3559], ["Ga", 0.0, 0.0, 0.3559], ["Ga", 0.1667, 0.3333, 0.3559], ["Ga", 0.3333, 0.6667, 0.3559], ["Ga", 0.3333, 0.1667, 0.3559], ["Ga", 0.5, 0.5, 0.3559], ["Ga", 0.6667, 0.8333, 0.3559], ["Ga", 0.5, 0.0, 0.3559], ["Ga", 0.6667, 0.3333, 0.3559], ["Ga", 0.8333, 0.6667, 0.3559], ["Ga", 0.8333, 0.1667, 0.3559], ["N", 0.1667, 0.6667, 0.343], ["N", 0.3333, 1.0, 0.343], ["N", 0.1667, 0.1667, 0.343], ["N", 0.3333, 0.5, 0.343], ["N", 0.5, 0.8333, 0.343], ["N", 0.5, 0.3333, 0.343], ["N", 0.6667, 0.6667, 0.343], ["N", 0.8333, 1.0, 0.343], ["N", 0.6667, 0.1667, 0.343], ["N", 0.8333, 0.5, 0.343], ["N", 0.0, 0.8333, 0.343], ["N", 1.0, 0.3333, 0.343], ["H", 0.3333, 1.0, 0.3225], ["H", 0.1667, 0.1667, 0.3225], ["H", 0.3333, 0.5, 0.3225], ["H", 0.5, 0.8333, 0.3225], ["H", 0.6667, 0.6667, 0.3225], ["H", 0.6667, 0.1667, 0.3225], ["H", 0.8333, 0.5, 0.3225], ["H", 0.0, 0.8333, 0.3225], ["H", 1.0, 0.3333, 0.3225], ["Ga", 0.998, 0.4958, 0.9993], ["Ga", 0.1675, 0.8293, 0.9981], ["Ga", 0.003, 0.0016, 0.0007], ["Ga", 0.1673, 0.3324, 0.9999], ["Ga", 0.3301, 0.6677, 0.0007], ["Ga", 0.3377, 0.1673, 0.9985], ["Ga", 0.4988, 0.5041, 0.0022], ["Ga", 0.6687, 0.8383, 0.0043], ["Ga", 0.4999, 0.001, 0.0019], ["Ga", 0.6698, 0.3345, 0.9998], ["Ga", 0.8291, 0.6678, 0.9978], ["Ga", 0.8342, 0.1667, 0.0023], ["N", 0.1629, 0.6629, 0.0131], ["N", 0.3297, 0.9975, 0.013], ["N", 0.1718, 0.1666, 0.0125], ["N", 0.3322, 0.5027, 0.0137], ["N", 0.498, 0.8327, 0.0134], ["N", 0.5035, 0.3379, 0.0123], ["N", 0.6673, 0.6695, 0.0141], ["N", 0.836, 0.0023, 0.0148], ["N", 0.669, 0.1694, 0.0142], ["N", 0.8323, 0.5034, 0.0118], ["N", 0.9997, 0.8307, 0.0111], ["N", 0.001, 0.3312, 0.0136], ["Ga", 0.1657, 0.6662, 0.052], ["Ga", 0.3317, 0.9995, 0.052], ["Ga", 0.1681, 0.167, 0.0518], ["Ga", 0.3327, 0.5003, 0.0526], ["Ga", 0.4989, 0.8329, 0.0529], ["Ga", 0.5004, 0.3333, 0.0519], ["Ga", 0.6675, 0.6664, 0.0529], ["Ga", 0.8346, 0.0011, 0.0534], ["Ga", 0.6673, 0.1675, 0.0529], ["Ga", 0.8333, 0.5007, 0.0515], ["Ga", 0.0001, 0.8323, 0.0512], ["Ga", 0.0008, 0.3337, 0.0524], ["N", 0.0, 0.5, 0.0652], ["N", 0.1667, 0.8333, 0.0652], ["N", 0.0, 0.0, 0.0652], ["N", 0.1667, 0.3333, 0.0652], ["N", 0.3333, 0.6667, 0.0652], ["N", 0.3333, 0.1667, 0.0652], ["N", 0.5, 0.5, 0.0652], ["N", 0.6667, 0.8333, 0.0652], ["N", 0.5, 0.0, 0.0652], ["N", 0.6667, 0.3333, 0.0652], ["N", 0.8333, 0.6667, 0.0652], ["N", 0.8333, 0.1667, 0.0652], ["Ga", 0.0, 0.5, 0.1046], ["Ga", 0.1667, 0.8333, 0.1046], ["Ga", 0.0, 0.0, 0.1046], ["Ga", 0.1667, 0.3333, 0.1046], ["Ga", 0.3333, 0.6667, 0.1046], ["Ga", 0.3333, 0.1667, 0.1046], ["Ga", 0.5, 0.5, 0.1046], ["Ga", 0.6667, 0.8333, 0.1046], ["Ga", 0.5, 0.0, 0.1046], ["Ga", 0.6667, 0.3333, 0.1046], ["Ga", 0.8333, 0.6667, 0.1046], ["Ga", 0.8333, 0.1667, 0.1046], ["N", 0.1667, 0.6667, 0.1175], ["N", 0.3333, 1.0, 0.1175], ["N", 0.1667, 0.1667, 0.1175], ["N", 0.3333, 0.5, 0.1175], ["N", 0.5, 0.8333, 0.1175], ["N", 0.5, 0.3333, 0.1175], ["N", 0.6667, 0.6667, 0.1175], ["N", 0.8333, 1.0, 0.1175], ["N", 0.6667, 0.1667, 0.1175], ["N", 0.8333, 0.5, 0.1175], ["N", 0.0, 0.8333, 0.1175], ["N", 1.0, 0.3333, 0.1175], ["Ga", 0.1667, 0.6667, 0.1569], ["Ga", 0.3333, 1.0, 0.1569], ["Ga", 0.1667, 0.1667, 0.1569], ["Ga", 0.3333, 0.5, 0.1569], ["Ga", 0.5, 0.8333, 0.1569], ["Ga", 0.5, 0.3333, 0.1569], ["Ga", 0.6667, 0.6667, 0.1569], ["Ga", 0.8333, 1.0, 0.1569], ["Ga", 0.6667, 0.1667, 0.1569], ["Ga", 0.8333, 0.5, 0.1569], ["Ga", 0.0, 0.8333, 0.1569], ["Ga", 1.0, 0.3333, 0.1569], ["N", 0.0, 0.5, 0.1698], ["N", 0.1667, 0.8333, 0.1698], ["N", 0.0, 0.0, 0.1698], ["N", 0.1667, 0.3333, 0.1698], ["N", 0.3333, 0.6667, 0.1698], ["N", 0.3333, 0.1667, 0.1698], ["N", 0.5, 0.5, 0.1698], ["N", 0.6667, 0.8333, 0.1698], ["N", 0.5, 0.0, 0.1698], ["N", 0.6667, 0.3333, 0.1698], ["N", 0.8333, 0.6667, 0.1698], ["N", 0.8333, 0.1667, 0.1698], ["Ga", 0.0, 0.5, 0.2093], ["Ga", 0.1667, 0.8333, 0.2093], ["Ga", 0.0, 0.0, 0.2093], ["Ga", 0.1667, 0.3333, 0.2093], ["Ga", 0.3333, 0.6667, 0.2093], ["Ga", 0.3333, 0.1667, 0.2093], ["Ga", 0.5, 0.5, 0.2093], ["Ga", 0.6667, 0.8333, 0.2093], ["Ga", 0.5, 0.0, 0.2093], ["Ga", 0.6667, 0.3333, 0.2093], ["Ga", 0.8333, 0.6667, 0.2093], ["Ga", 0.8333, 0.1667, 0.2093], ["N", 0.1667, 0.6667, 0.2222], ["N", 0.3333, 1.0, 0.2222], ["N", 0.1667, 0.1667, 0.2222], ["N", 0.3333, 0.5, 0.2222], ["N", 0.5, 0.8333, 0.2222], ["N", 0.5, 0.3333, 0.2222], ["N", 0.6667, 0.6667, 0.2222], ["N", 0.8333, 1.0, 0.2222], ["N", 0.6667, 0.1667, 0.2222], ["N", 0.8333, 0.5, 0.2222], ["N", 0.0, 0.8333, 0.2222], ["N", 1.0, 0.3333, 0.2222], ["H", 0.3333, 1.0, 0.2427], ["H", 0.1667, 0.1667, 0.2427], ["H", 0.3333, 0.5, 0.2427], ["H", 0.5, 0.8333, 0.2427], ["H", 0.6667, 0.6667, 0.2427], ["H", 0.6667, 0.1667, 0.2427], ["H", 0.8333, 0.5, 0.2427], ["H", 0.0, 0.8333, 0.2427], ["H", 1.0, 0.3333, 0.2427], ["Si", 0.7061, 0.7945, 0.8454], ["Ga", 0.5229, 0.296, 0.6816], ["O", 0.979, 0.082, 0.765], ["O", 0.5366, 0.6744, 0.6453], ["O", 0.671, 0.2641, 0.6943], ["O", 0.8071, 0.9521, 0.651], ["Ga", 0.6091, 0.3484, 0.7694], ["Ga", 0.1363, 0.862, 0.7627], ["O", 0.1794, 0.0212, 0.7364], ["O", 0.6979, 0.8538, 0.9654], ["O", 0.1609, 0.7242, 0.7819], ["O", 0.416, 0.9642, 0.7266], ["O", 0.4313, 0.3114, 0.7132], ["O", 0.844, 0.6142, 0.6024], ["Ga", 0.1221, 0.0315, 0.8148], ["O", 0.7115, 0.5099, 0.7481], ["Ga", 0.8136, 0.9908, 0.6153], ["Si", 0.4637, 0.9932, 0.9036], ["O", 0.0464, 0.4598, 0.8742], ["O", 0.6714, 0.2949, 0.9618], ["O", 0.7206, 0.8204, 0.7492], ["Ga", 0.3981, 0.3505, 0.8139], ["Ga", 0.0291, 0.6792, 0.6175], ["O", 0.0683, 0.3894, 0.7915], ["O", 0.9773, 0.01, 0.9648], ["O", 0.9454, 0.5053, 0.7513], ["O", 0.8417, 0.7818, 0.8384], ["O", 0.754, 0.7011, 0.7878], ["O", 0.8283, 0.1428, 0.9637], ["O", 0.0327, 0.8964, 0.7895], ["O", 0.9806, 0.0189, 0.6014], ["O", 0.1574, 0.6248, 0.9202], ["O", 0.3734, 0.6229, 0.8694], ["O", 0.1038, 0.1532, 0.654], ["Ga", 0.6029, 0.3889, 0.8632], ["O", 0.8069, 0.1878, 0.8199], ["Ga", 0.1843, 0.4857, 0.6171], ["O", 0.4881, 0.996, 0.6005], ["O", 0.3014, 0.1776, 0.6034], ["O", 0.9356, 0.0477, 0.707], ["Ga", 0.5449, 0.0523, 0.6956], ["O", 0.3134, 0.6962, 0.8223], ["Ga", 0.8237, 0.6441, 0.8156], ["O", 0.2097, 0.3032, 0.733], ["Si", 0.878, 0.587, 0.7368], ["O", 0.5152, 0.0201, 0.966], ["O", 0.8742, 0.5734, 0.7051], ["Si", 0.7669, 0.2738, 0.6671], ["Ga", 0.947, 0.117, 0.6715], ["O", 0.5264, 0.1407, 0.9204], ["O", 0.9057, 0.195, 0.8678], ["O", 0.55, 0.4515, 0.8904], ["O", 0.3787, 0.5002, 0.6956], ["O", 0.1458, 0.3202, 0.6003], ["Ga", 0.4055, 0.4881, 0.6608], ["O", 0.3386, 0.462, 0.8281], ["O", 0.4512, 0.5304, 0.7452], ["Ga", 0.0408, 0.5319, 0.7826], ["Ga", 0.6759, 0.8808, 0.9026], ["Ga", 0.3899, 0.066, 0.8461], ["O", 0.5912, 0.0096, 0.7706], ["O", 0.0028, 0.115, 0.8234], ["Ga", 0.6272, 0.1476, 0.6149], ["O", 0.1949, 0.3445, 0.9642], ["O", 0.4481, 0.255, 0.8418], ["Si", 0.3919, 0.6227, 0.8357], ["Ga", 0.2089, 0.5524, 0.8927], ["O", 0.3687, 0.8659, 0.9238], ["Ga", 0.6342, 0.0956, 0.8032], ["Ga", 0.8946, 0.6009, 0.67], ["Si", 0.5237, 0.6704, 0.6127], ["O", 0.5008, 0.5644, 0.9657], ["O", 0.7673, 0.3371, 0.8625], ["Ga", 0.0769, 0.2349, 0.7896], ["O", 0.9763, 0.4622, 0.9639], ["Si", 0.2488, 0.7436, 0.942], ["O", 0.7909, 0.1352, 0.6023], ["Ga", 0.8792, 0.8684, 0.7688], ["Ga", 0.8439, 0.3165, 0.9466], ["Ga", 0.495, 0.5788, 0.8928], ["Si", 0.3656, 0.4164, 0.7223], ["Ga", 0.0769, 0.1206, 0.7324], ["O", 0.3311, 0.9657, 0.7761], ["O", 0.7716, 0.6407, 0.6504], ["O", 0.7933, 0.4186, 0.6526], ["O", 0.2461, 0.4651, 0.6479], ["Si", 0.8723, 0.1153, 0.8396], ["O", 0.408, 0.1003, 0.6861], ["O", 0.5853, 0.9672, 0.8924], ["O", 0.8318, 0.992, 0.9209], ["O", 0.6961, 0.4836, 0.8334], ["Si", 0.4685, 0.0238, 0.7567], ["O", 0.5612, 0.7058, 0.8289], ["Ga", 0.7398, 0.8996, 0.7152], ["O", 0.4764, 0.9957, 0.8235], ["O", 0.5168, 0.4008, 0.654], ["Si", 0.5166, 0.1538, 0.9526], ["O", 0.2207, 0.9525, 0.8289], ["O", 0.6565, 0.819, 0.6008], ["O", 0.1496, 0.835, 0.6007], ["O", 0.5244, 0.4298, 0.7869], ["O", 0.6617, 0.7523, 0.8769], ["O", 0.9249, 0.5463, 0.8103], ["O", 0.3233, 0.4984, 0.9125], ["O", 0.64, 0.1415, 0.6511], ["Si", 0.6499, 0.6905, 0.953], ["O", 0.5432, 0.5388, 0.6026], ["Si", 0.8942, 0.3272, 0.8805], ["Ga", 0.316, 0.5026, 0.949], ["O", 0.8988, 0.2544, 0.6714], ["Ga", 0.7915, 0.3778, 0.825], ["O", 0.0556, 0.6821, 0.6528], ["O", 0.8454, 0.2998, 0.9111], ["O", 0.1761, 0.8019, 0.9621], ["O", 0.6528, 0.3232, 0.6036], ["O", 0.5064, 0.1869, 0.7499], ["Ga", 0.2984, 0.8414, 0.8079], ["Ga", 0.6875, 0.4834, 0.626], ["Ga", 0.7183, 0.7639, 0.6622], ["O", 0.3946, 0.18, 0.9635], ["O", 0.3722, 0.6452, 0.6013], ["O", 0.6531, 0.9806, 0.6989], ["O", 0.3745, 0.0069, 0.8796], ["O", 0.3202, 0.6683, 0.9621], ["O", 0.6723, 0.2786, 0.7962], ["O", 0.7494, 0.957, 0.8432], ["O", 0.5998, 0.7065, 0.9232], ["Ga", 0.6187, 0.6126, 0.7608], ["O", 0.0565, 0.5278, 0.6027], ["O", 0.7716, 0.6603, 0.9618], ["Si", 0.8441, 0.0087, 0.9526], ["Ga", 0.3524, 0.115, 0.7212], ["Ga", 0.15, 0.1675, 0.6191], ["O", 0.7165, 0.749, 0.6973], ["O", 0.2314, 0.2068, 0.7988], ["O", 0.9564, 0.7546, 0.7463]]}, "structure_after_r2scan": {"lattice_angstrom": [[9.567, 5.524, 0.0], [-9.567, 5.524, 0.0], [0.0, 0.0, 49.646]], "sites_fractional": [["Ga", 0.0059, 0.5003, 0.5655], ["Ga", 0.168, 0.8356, 0.5652], ["Ga", 0.9984, 0.9974, 0.5644], ["Ga", 0.1639, 0.3266, 0.5635], ["Ga", 0.3369, 0.6661, 0.5636], ["Ga", 0.3274, 0.163, 0.5679], ["Ga", 0.5014, 0.4968, 0.565], ["Ga", 0.6657, 0.8305, 0.5617], ["Ga", 0.4946, 0.9975, 0.5648], ["Ga", 0.666, 0.3334, 0.5656], ["Ga", 0.836, 0.6608, 0.5664], ["Ga", 0.8291, 0.1652, 0.5648], ["N", 0.171, 0.667, 0.552], ["N", 0.3314, 0.002, 0.552], ["N", 0.1635, 0.162, 0.5514], ["N", 0.3341, 0.4962, 0.5521], ["N", 0.4998, 0.8323, 0.5513], ["N", 0.4979, 0.3304, 0.5532], ["N", 0.6697, 0.6636, 0.5522], ["N", 0.831, 0.9994, 0.5519], ["N", 0.6647, 0.1671, 0.5522], ["N", 0.8364, 0.4957, 0.5524], ["N", 0.9954, 0.8299, 0.5523], ["N", 0.9972, 0.3306, 0.5524], ["Ga", 0.1671, 0.6671, 0.5129], ["Ga", 0.3327, 0.0009, 0.5132], ["Ga", 0.167, 0.1658, 0.5127], ["Ga", 0.3337, 0.4994, 0.5127], ["Ga", 0.4994, 0.8337, 0.5123], ["Ga", 0.4991, 0.332, 0.5136], ["Ga", 0.6678, 0.6656, 0.5128], ["Ga", 0.8339, 0.0008, 0.5125], ["Ga", 0.6663, 0.1671, 0.513], ["Ga", 0.8338, 0.4992, 0.5132], ["Ga", 0.9991, 0.8326, 0.5132], ["Ga", 0.9993, 0.3333, 0.513], ["N", 0.0, 0.5, 0.5], ["N", 0.1667, 0.8333, 0.5], ["N", 0.0, 0.0, 0.5], ["N", 0.1667, 0.3333, 0.5], ["N", 0.3333, 0.6667, 0.5], ["N", 0.3333, 0.1667, 0.5], ["N", 0.5, 0.5, 0.5], ["N", 0.6667, 0.8333, 0.5], ["N", 0.5, 0.0, 0.5], ["N", 0.6667, 0.3333, 0.5], ["N", 0.8333, 0.6667, 0.5], ["N", 0.8333, 0.1667, 0.5], ["Ga", 0.0, 0.5, 0.4605], ["Ga", 0.1667, 0.8333, 0.4605], ["Ga", 0.0, 0.0, 0.4605], ["Ga", 0.1667, 0.3333, 0.4605], ["Ga", 0.3333, 0.6667, 0.4605], ["Ga", 0.3333, 0.1667, 0.4605], ["Ga", 0.5, 0.5, 0.4605], ["Ga", 0.6667, 0.8333, 0.4605], ["Ga", 0.5, 0.0, 0.4605], ["Ga", 0.6667, 0.3333, 0.4605], ["Ga", 0.8333, 0.6667, 0.4605], ["Ga", 0.8333, 0.1667, 0.4605], ["N", 0.1667, 0.6667, 0.4476], ["N", 0.3333, 1.0, 0.4476], ["N", 0.1667, 0.1667, 0.4476], ["N", 0.3333, 0.5, 0.4476], ["N", 0.5, 0.8333, 0.4476], ["N", 0.5, 0.3333, 0.4476], ["N", 0.6667, 0.6667, 0.4476], ["N", 0.8333, 1.0, 0.4476], ["N", 0.6667, 0.1667, 0.4476], ["N", 0.8333, 0.5, 0.4476], ["N", 0.0, 0.8333, 0.4476], ["N", 1.0, 0.3333, 0.4476], ["Ga", 0.1667, 0.6667, 0.4082], ["Ga", 0.3333, 1.0, 0.4082], ["Ga", 0.1667, 0.1667, 0.4082], ["Ga", 0.3333, 0.5, 0.4082], ["Ga", 0.5, 0.8333, 0.4082], ["Ga", 0.5, 0.3333, 0.4082], ["Ga", 0.6667, 0.6667, 0.4082], ["Ga", 0.8333, 1.0, 0.4082], ["Ga", 0.6667, 0.1667, 0.4082], ["Ga", 0.8333, 0.5, 0.4082], ["Ga", 0.0, 0.8333, 0.4082], ["Ga", 1.0, 0.3333, 0.4082], ["N", 0.0, 0.5, 0.3953], ["N", 0.1667, 0.8333, 0.3953], ["N", 0.0, 0.0, 0.3953], ["N", 0.1667, 0.3333, 0.3953], ["N", 0.3333, 0.6667, 0.3953], ["N", 0.3333, 0.1667, 0.3953], ["N", 0.5, 0.5, 0.3953], ["N", 0.6667, 0.8333, 0.3953], ["N", 0.5, 0.0, 0.3953], ["N", 0.6667, 0.3333, 0.3953], ["N", 0.8333, 0.6667, 0.3953], ["N", 0.8333, 0.1667, 0.3953], ["Ga", 0.0, 0.5, 0.3559], ["Ga", 0.1667, 0.8333, 0.3559], ["Ga", 0.0, 0.0, 0.3559], ["Ga", 0.1667, 0.3333, 0.3559], ["Ga", 0.3333, 0.6667, 0.3559], ["Ga", 0.3333, 0.1667, 0.3559], ["Ga", 0.5, 0.5, 0.3559], ["Ga", 0.6667, 0.8333, 0.3559], ["Ga", 0.5, 0.0, 0.3559], ["Ga", 0.6667, 0.3333, 0.3559], ["Ga", 0.8333, 0.6667, 0.3559], ["Ga", 0.8333, 0.1667, 0.3559], ["N", 0.1667, 0.6667, 0.343], ["N", 0.3333, 1.0, 0.343], ["N", 0.1667, 0.1667, 0.343], ["N", 0.3333, 0.5, 0.343], ["N", 0.5, 0.8333, 0.343], ["N", 0.5, 0.3333, 0.343], ["N", 0.6667, 0.6667, 0.343], ["N", 0.8333, 1.0, 0.343], ["N", 0.6667, 0.1667, 0.343], ["N", 0.8333, 0.5, 0.343], ["N", 0.0, 0.8333, 0.343], ["N", 1.0, 0.3333, 0.343], ["H", 0.3333, 1.0, 0.3225], ["H", 0.1667, 0.1667, 0.3225], ["H", 0.3333, 0.5, 0.3225], ["H", 0.5, 0.8333, 0.3225], ["H", 0.6667, 0.6667, 0.3225], ["H", 0.6667, 0.1667, 0.3225], ["H", 0.8333, 0.5, 0.3225], ["H", 0.0, 0.8333, 0.3225], ["H", 1.0, 0.3333, 0.3225], ["Ga", 0.9982, 0.4964, 0.9991], ["Ga", 0.1676, 0.8297, 0.9981], ["Ga", 0.0035, 0.0025, 0.0008], ["Ga", 0.1678, 0.3334, 0.9997], ["Ga", 0.3304, 0.6686, 0.0005], ["Ga", 0.3378, 0.1679, 0.9988], ["Ga", 0.4995, 0.5052, 0.0021], ["Ga", 0.6689, 0.839, 0.0042], ["Ga", 0.5002, 0.0022, 0.0018], ["Ga", 0.6698, 0.335, 0.9998], ["Ga", 0.8296, 0.6682, 0.9979], ["Ga", 0.8345, 0.1673, 0.0023], ["N", 0.1633, 0.6634, 0.013], ["N", 0.3298, 0.9979, 0.013], ["N", 0.1721, 0.1678, 0.0124], ["N", 0.3331, 0.5039, 0.0136], ["N", 0.4986, 0.8338, 0.0132], ["N", 0.504, 0.3389, 0.0123], ["N", 0.6679, 0.6705, 0.014], ["N", 0.8361, 0.0028, 0.0148], ["N", 0.6695, 0.1702, 0.0141], ["N", 0.8326, 0.504, 0.0118], ["N", 0.0001, 0.8315, 0.011], ["N", 0.0015, 0.3319, 0.0135], ["Ga", 0.1657, 0.6662, 0.052], ["Ga", 0.3317, 0.9994, 0.052], ["Ga", 0.1681, 0.1673, 0.0518], ["Ga", 0.3327, 0.5005, 0.0525], ["Ga", 0.4988, 0.833, 0.0528], ["Ga", 0.5005, 0.3336, 0.052], ["Ga", 0.6675, 0.6666, 0.0529], ["Ga", 0.8346, 0.0012, 0.0534], ["Ga", 0.6673, 0.1675, 0.0529], ["Ga", 0.8333, 0.5009, 0.0515], ["Ga", 0.0001, 0.8324, 0.0512], ["Ga", 0.0008, 0.3337, 0.0524], ["N", 0.0, 0.5, 0.0652], ["N", 0.1667, 0.8333, 0.0652], ["N", 0.0, 0.0, 0.0652], ["N", 0.1667, 0.3333, 0.0652], ["N", 0.3333, 0.6667, 0.0652], ["N", 0.3333, 0.1667, 0.0652], ["N", 0.5, 0.5, 0.0652], ["N", 0.6667, 0.8333, 0.0652], ["N", 0.5, 0.0, 0.0652], ["N", 0.6667, 0.3333, 0.0652], ["N", 0.8333, 0.6667, 0.0652], ["N", 0.8333, 0.1667, 0.0652], ["Ga", 0.0, 0.5, 0.1046], ["Ga", 0.1667, 0.8333, 0.1046], ["Ga", 0.0, 0.0, 0.1046], ["Ga", 0.1667, 0.3333, 0.1046], ["Ga", 0.3333, 0.6667, 0.1046], ["Ga", 0.3333, 0.1667, 0.1046], ["Ga", 0.5, 0.5, 0.1046], ["Ga", 0.6667, 0.8333, 0.1046], ["Ga", 0.5, 0.0, 0.1046], ["Ga", 0.6667, 0.3333, 0.1046], ["Ga", 0.8333, 0.6667, 0.1046], ["Ga", 0.8333, 0.1667, 0.1046], ["N", 0.1667, 0.6667, 0.1175], ["N", 0.3333, 1.0, 0.1175], ["N", 0.1667, 0.1667, 0.1175], ["N", 0.3333, 0.5, 0.1175], ["N", 0.5, 0.8333, 0.1175], ["N", 0.5, 0.3333, 0.1175], ["N", 0.6667, 0.6667, 0.1175], ["N", 0.8333, 1.0, 0.1175], ["N", 0.6667, 0.1667, 0.1175], ["N", 0.8333, 0.5, 0.1175], ["N", 0.0, 0.8333, 0.1175], ["N", 1.0, 0.3333, 0.1175], ["Ga", 0.1667, 0.6667, 0.1569], ["Ga", 0.3333, 1.0, 0.1569], ["Ga", 0.1667, 0.1667, 0.1569], ["Ga", 0.3333, 0.5, 0.1569], ["Ga", 0.5, 0.8333, 0.1569], ["Ga", 0.5, 0.3333, 0.1569], ["Ga", 0.6667, 0.6667, 0.1569], ["Ga", 0.8333, 1.0, 0.1569], ["Ga", 0.6667, 0.1667, 0.1569], ["Ga", 0.8333, 0.5, 0.1569], ["Ga", 0.0, 0.8333, 0.1569], ["Ga", 1.0, 0.3333, 0.1569], ["N", 0.0, 0.5, 0.1698], ["N", 0.1667, 0.8333, 0.1698], ["N", 0.0, 0.0, 0.1698], ["N", 0.1667, 0.3333, 0.1698], ["N", 0.3333, 0.6667, 0.1698], ["N", 0.3333, 0.1667, 0.1698], ["N", 0.5, 0.5, 0.1698], ["N", 0.6667, 0.8333, 0.1698], ["N", 0.5, 0.0, 0.1698], ["N", 0.6667, 0.3333, 0.1698], ["N", 0.8333, 0.6667, 0.1698], ["N", 0.8333, 0.1667, 0.1698], ["Ga", 0.0, 0.5, 0.2093], ["Ga", 0.1667, 0.8333, 0.2093], ["Ga", 0.0, 0.0, 0.2093], ["Ga", 0.1667, 0.3333, 0.2093], ["Ga", 0.3333, 0.6667, 0.2093], ["Ga", 0.3333, 0.1667, 0.2093], ["Ga", 0.5, 0.5, 0.2093], ["Ga", 0.6667, 0.8333, 0.2093], ["Ga", 0.5, 0.0, 0.2093], ["Ga", 0.6667, 0.3333, 0.2093], ["Ga", 0.8333, 0.6667, 0.2093], ["Ga", 0.8333, 0.1667, 0.2093], ["N", 0.1667, 0.6667, 0.2222], ["N", 0.3333, 1.0, 0.2222], ["N", 0.1667, 0.1667, 0.2222], ["N", 0.3333, 0.5, 0.2222], ["N", 0.5, 0.8333, 0.2222], ["N", 0.5, 0.3333, 0.2222], ["N", 0.6667, 0.6667, 0.2222], ["N", 0.8333, 1.0, 0.2222], ["N", 0.6667, 0.1667, 0.2222], ["N", 0.8333, 0.5, 0.2222], ["N", 0.0, 0.8333, 0.2222], ["N", 1.0, 0.3333, 0.2222], ["H", 0.3333, 1.0, 0.2427], ["H", 0.1667, 0.1667, 0.2427], ["H", 0.3333, 0.5, 0.2427], ["H", 0.5, 0.8333, 0.2427], ["H", 0.6667, 0.6667, 0.2427], ["H", 0.6667, 0.1667, 0.2427], ["H", 0.8333, 0.5, 0.2427], ["H", 0.0, 0.8333, 0.2427], ["H", 1.0, 0.3333, 0.2427], ["Si", 0.7049, 0.7978, 0.8445], ["Ga", 0.5252, 0.3022, 0.6821], ["O", 0.9803, 0.0864, 0.765], ["O", 0.5369, 0.6776, 0.6453], ["O", 0.6717, 0.2678, 0.6946], ["O", 0.8071, 0.9548, 0.6511], ["Ga", 0.6109, 0.3555, 0.7695], ["Ga", 0.1381, 0.8671, 0.7625], ["O", 0.1802, 0.0257, 0.7364], ["O", 0.6995, 0.8558, 0.9652], ["O", 0.1621, 0.7297, 0.7818], ["O", 0.4176, 0.9713, 0.7267], ["O", 0.4334, 0.3169, 0.7135], ["O", 0.8436, 0.6156, 0.6025], ["Ga", 0.1237, 0.0366, 0.8146], ["O", 0.712, 0.5161, 0.748], ["Ga", 0.8142, 0.9918, 0.6153], ["Si", 0.4623, 0.9949, 0.9037], ["O", 0.0454, 0.4535, 0.8747], ["O", 0.6699, 0.2956, 0.9618], ["O", 0.7217, 0.8249, 0.7493], ["Ga", 0.3994, 0.3547, 0.814], ["Ga", 0.0293, 0.6794, 0.6174], ["O", 0.0731, 0.3957, 0.7904], ["O", 0.9785, 0.0127, 0.9649], ["O", 0.9445, 0.5099, 0.7515], ["O", 0.8415, 0.7859, 0.8384], ["O", 0.7568, 0.7056, 0.7879], ["O", 0.828, 0.1431, 0.9636], ["O", 0.0351, 0.9015, 0.7894], ["O", 0.9806, 0.0198, 0.6013], ["O", 0.158, 0.6238, 0.92], ["O", 0.3723, 0.6245, 0.869], ["O", 0.1027, 0.1576, 0.6537], ["Ga", 0.6068, 0.3928, 0.863], ["O", 0.8102, 0.1957, 0.8194], ["Ga", 0.185, 0.487, 0.6171], ["O", 0.4916, 0.9963, 0.6008], ["O", 0.3012, 0.1768, 0.6034], ["O", 0.9354, 0.0511, 0.707], ["Ga", 0.5426, 0.0547, 0.6954], ["O", 0.316, 0.7022, 0.822], ["Ga", 0.8268, 0.649, 0.8157], ["O", 0.2107, 0.3068, 0.7329], ["Si", 0.8782, 0.5922, 0.7368], ["O", 0.5132, 0.0213, 0.9659], ["O", 0.8745, 0.5781, 0.7051], ["Si", 0.7665, 0.2765, 0.6674], ["Ga", 0.9456, 0.1194, 0.6715], ["O", 0.5217, 0.1421, 0.9205], ["O", 0.8976, 0.1894, 0.8678], ["O", 0.5553, 0.4599, 0.8897], ["O", 0.3808, 0.5053, 0.6957], ["O", 0.1486, 0.3222, 0.6004], ["Ga", 0.406, 0.4922, 0.661], ["O", 0.3354, 0.4635, 0.8277], ["O", 0.4518, 0.5352, 0.7455], ["Ga", 0.0427, 0.5376, 0.7825], ["Ga", 0.6783, 0.8855, 0.9026], ["Ga", 0.3908, 0.0703, 0.8461], ["O", 0.5936, 0.017, 0.7705], ["O", 0.0035, 0.1198, 0.8232], ["Ga", 0.6292, 0.1493, 0.6152], ["O", 0.1948, 0.3473, 0.9639], ["O", 0.4499, 0.2597, 0.8419], ["Si", 0.3907, 0.6246, 0.8353], ["Ga", 0.209, 0.5506, 0.8925], ["O", 0.3673, 0.8664, 0.9236], ["Ga", 0.6358, 0.1026, 0.803], ["Ga", 0.895, 0.6038, 0.67], ["Si", 0.5243, 0.6718, 0.6127], ["O", 0.5027, 0.5663, 0.9654], ["O", 0.7678, 0.3397, 0.8627], ["Ga", 0.079, 0.2395, 0.7894], ["O", 0.9741, 0.462, 0.9637], ["Si", 0.2479, 0.7432, 0.9418], ["O", 0.7924, 0.1369, 0.6025], ["Ga", 0.8806, 0.8714, 0.7687], ["Ga", 0.8419, 0.3154, 0.9467], ["Ga", 0.4973, 0.5845, 0.8922], ["Si", 0.3671, 0.4213, 0.7225], ["Ga", 0.0773, 0.1241, 0.7323], ["O", 0.3326, 0.9714, 0.7761], ["O", 0.7723, 0.6442, 0.6506], ["O", 0.7928, 0.4212, 0.6528], ["O", 0.2474, 0.4725, 0.6483], ["Si", 0.8708, 0.1175, 0.8388], ["O", 0.4086, 0.1066, 0.686], ["O", 0.5879, 0.9732, 0.8932], ["O", 0.835, 0.9946, 0.9208], ["O", 0.6989, 0.4879, 0.8332], ["Si", 0.4703, 0.0308, 0.7567], ["O", 0.5597, 0.7037, 0.8285], ["Ga", 0.7391, 0.9038, 0.7153], ["O", 0.4779, 0.0018, 0.8233], ["O", 0.5175, 0.4045, 0.6542], ["Si", 0.5147, 0.1554, 0.9526], ["O", 0.2218, 0.9574, 0.8288], ["O", 0.6577, 0.8199, 0.6009], ["O", 0.1511, 0.8343, 0.6007], ["O", 0.525, 0.4355, 0.787], ["O", 0.6601, 0.7604, 0.8761], ["O", 0.9283, 0.5511, 0.8104], ["O", 0.3272, 0.5017, 0.9124], ["O", 0.6397, 0.144, 0.6514], ["Si", 0.6519, 0.6925, 0.9528], ["O", 0.5429, 0.5398, 0.6027], ["Si", 0.891, 0.3238, 0.8807], ["Ga", 0.3185, 0.5048, 0.9488], ["O", 0.8986, 0.2573, 0.6714], ["Ga", 0.7941, 0.3828, 0.8249], ["O", 0.0561, 0.6837, 0.6528], ["O", 0.8416, 0.296, 0.9113], ["O", 0.1744, 0.8003, 0.962], ["O", 0.6535, 0.3244, 0.6037], ["O", 0.5068, 0.1932, 0.7503], ["Ga", 0.2997, 0.8471, 0.8077], ["Ga", 0.6878, 0.4854, 0.6262], ["Ga", 0.7181, 0.7668, 0.6625], ["O", 0.3928, 0.1814, 0.9636], ["O", 0.3732, 0.6466, 0.6012], ["O", 0.6535, 0.9858, 0.6989], ["O", 0.3749, 0.0075, 0.8793], ["O", 0.3208, 0.6695, 0.9619], ["O", 0.6726, 0.2849, 0.7964], ["O", 0.7453, 0.959, 0.8406], ["O", 0.6041, 0.7096, 0.9229], ["Ga", 0.6199, 0.6187, 0.7611], ["O", 0.0558, 0.5276, 0.6027], ["O", 0.7736, 0.6631, 0.9618], ["Si", 0.8453, 0.0102, 0.9525], ["Ga", 0.3535, 0.1201, 0.7213], ["Ga", 0.1499, 0.1671, 0.619], ["O", 0.713, 0.7517, 0.6975], ["O", 0.2332, 0.2112, 0.7986], ["O", 0.9577, 0.7601, 0.7462]]}, "definitions": "The barrier for holes is the channel's valence edge less the insulator's, and that for electrons is the insulator's conduction edge less the channel's. By our own rule, the glass's valence edge passes over one filled level for every 20 anions, which in oxides usually puts it 0.2 to 0.7 eV under the highest, and with nitrogen can put it further. Its conduction edge passes over up to as many empty levels that are spread over fewer than ten atoms.", "run_times": ["r²SCAN and HSE06 on the channel's crystal (4 atoms): 11 s on 16 vCPUs (Intel Xeon).", "melt, quench and vibrations of the glass with PET-MAD, 6 runs (122 atoms): 1,129 to 1,487 s each on 4 vCPUs (Intel Xeon).", "r²SCAN relaxation of the glass in the DFT code, 6 runs (122 atoms): 143 to 1,063 s each on 16 vCPUs (AMD EPYC, Intel Xeon).", "levels of the glass in the DFT code, once with HSE06 and twice with dielectric-dependent PBE0, 6 runs (122 atoms): 358 to 1,308 s each on 16 vCPUs (AMD EPYC, Intel Xeon).", "melt and quench of the insulator on the channel with PET-MAD, 10 runs (304 atoms): 1,395 to 2,077 s each on 16 vCPUs (AMD EPYC).", "r²SCAN relaxation of the stack in the DFT code, 10 runs (394 atoms): 307 to 1,203 s each on 16 vCPUs (AMD EPYC, Intel Xeon)."]}